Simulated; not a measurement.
{"formula": "Ba2ZnS3", "space_group": "Pnma", "property": "surface energy and band edges", "of": {"face": "(1 0 0)", "termination": "half a plane of Ba, with S at 0.59 Å beneath it as cut"}, "method": {"name": "r²SCAN+rVV10 on a slab, with HSE06 for the band edges that are marked so", "program": "dft", "known_error": "In our tests on ten faces, ionisation energies were on average 0.4 eV off in HSE06 and 0.8 in r²SCAN, and up to 1.1 and 1.7 too low (MgO), and seven faces' affinities 0.3 and 0.4 eV off on average, and up to 0.9 and 1.2; the surface energy is untested."}, "notes": ["The band edges are the crystal's own, and leave out the face's states in the gap.", "The cut leaves half of one plane on each side, and a face that ends in a whole plane can have very different values.", "The cut breaks 13.9 Ba–S (3.14 to 3.28 Å) and 2.8 Zn–S (2.33 Å) bonds per nm², for the two new faces together.", "The slab is bare and stoichiometric. A learned potential (PET-OMat) chose its cut and starting positions, from which r²SCAN+rVV10 relaxed it, with its middle held. A reconstruction may have been missed.", "The remaining notes are on the crystal's structure and ground state.", "The gap in r²SCAN+rVV10 is typically 20 to 30% too narrow, by our tests."], "structure": {"cell": {"a": 8.78, "b": 4.242, "c": 16.987}, "sites": [["Ba", "4c", 0.0808, 0.25, 0.2124], ["Ba", "4c", 0.2481, 0.25, 0.9553], ["Zn", "4c", 0.1358, 0.25, 0.6348], ["S", "4c", 0.1813, 0.25, 0.771], ["S", "4c", 0.3714, 0.25, 0.5714], ["S", "4c", 0.491, 0.25, 0.102]], "relaxed_in": "r²SCAN+rVV10", "starting_structure": "a calculated one from the Materials Project", "slab": {"atoms": 72, "thickness_A": 26.3, "surface_cell": {"a": 4.24, "b": 16.99, "gamma": 90.0}}}, "values": {"surface_energy_J_per_m2": 0.86, "ionisation_energy_eV": 4.71, "electron_affinity_eV": 2.33, "ionisation_energy_hse06_eV": 5.04, "electron_affinity_hse06_eV": 2.05, "gap_at_face_eV": 2.2, "filled_surface_states_above_valence_top_eV": 0.17, "tensile_surface_stress_averaged_over_directions_N_per_m": 0.2, "outer_atoms_move_out_from_slab_middle_A": {"Ba": -0.45}}, "ground_state": {"method": "r²SCAN+rVV10", "program": "dft", "energy_above_hull_meV_per_atom": 0, "magnetic_order": "none"}, "notes_on_the_results": {"notes": ["Another cut of this face gives 0.82 J/m²."]}, "run_times": {"this_property": ["The learned potential PET-OMat, first guess at the structure, which DFT may not use (24 atoms): 11 s on 4 vCPUs (AMD EPYC).", "The learned potential PET-OMat, screening and relaxations of candidate slabs, 4 runs: from 70 s (at most 128 atoms, 1 face) to 7.6 min (at most 128 atoms, 14 faces) on 16 vCPUs (AMD EPYC), summing to 14 min.", "r²SCAN+rVV10 single point, 15 runs: from 9 s (24 atoms, 40 k-points) to 57 s (72 atoms, 10 k-points, cell with vacuum) on 16 vCPUs (AMD EPYC), summing to 7.2 min.", "r²SCAN+rVV10 single point, 4 runs: from 16 s (24 atoms, 30 k-points) to 33 s (48 atoms, 3 k-points, cell with vacuum) on 4 vCPUs (AMD EPYC), summing to 87 s.", "r²SCAN+rVV10 relaxation in a fixed cell, 10 runs (cell with vacuum): from 20 s (24 atoms, 8 k-points, 5 steps) to 55 s (72 atoms, 4 k-points, 6 steps) on 16 vCPUs (AMD EPYC), summing to 6.2 min.", "r²SCAN+rVV10 single point with band energies, 5 runs (cell with vacuum): from 75 s (48 atoms, 15 k-points, bands at 26 k-points) to 2.9 min (72 atoms, 10 k-points, bands at 21 k-points) on 16 vCPUs (AMD EPYC), summing to 11 min.", "r²SCAN+rVV10 single point with band energies, 2 runs (24 atoms, bands at 1 k-point): 12 s (18 k-points) and 17 s (24 k-points) on 4 vCPUs (AMD EPYC).", "HSE06 single point (24 atoms, 24 k-points): 35 s on 32 vCPUs (AMD EPYC).", "HSE06 single point, 5 runs (cell with vacuum): from 40 s (24 atoms, 6 k-points) to 2.2 min (48 atoms, 3 k-points) on 16 vCPUs (AMD EPYC), summing to 6.0 min.", "Together these used 12 vCPU-hours.", "These runs were for 5 cuts of its faces together."]}}